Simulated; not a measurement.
{"formula": "KBS2O8", "space_group": "P4/ncc", "property": "phonon spectrum", "method": {"name": "harmonic phonons by finite displacements in r²SCAN", "program": "The DFT code for the forces and phonopy 4.13 for the interpolation, with our own scripts for the force constants and sums", "known_error": "In our tests of r²SCAN on insulators without moments, the highest optical frequency at Γ, without any longitudinal shift, was typically 1.3% from the measured one (91 crystals) and the entropy at 298 K 1.2% (62), with nine in ten within about 6 and 4%, but one soft polar mode was 30% too low."}, "notes": ["The force constants are from frozen waves at 6 distinct wavevectors, on a superlattice that is at least 14 Å across.", "The LO–TO splitting is from Born charges and ε∞ found by perturbation theory with r²SCAN.", "The optical frequencies at Γ are without the shift of the longitudinal modes.", "The sums over the modes are given whether or not the crystal survives to each temperature, and leave out anharmonicity and thermal expansion.", "An instability between the calculated wavevectors could be missed, as could a weak one to a uniform strain.", "The Debye temperature is that of a Debye spectrum with the same mean frequency, and can lie far from the usual one, which rests on the sound waves.", "The dispersion's lines are in the reciprocal axes of the conventional cell, and run from Γ up to the wave that doubles the primitive cell. A point with * is interpolated, which is least sure for the lowest branches, and can make a real mode imaginary. At ζ = 0 the longitudinal modes have their shift for that direction. Only the lowest and the highest modes are listed, and … stands for the rest.", "The remaining notes are on the crystal's structure and ground state.", "The gap in r²SCAN is typically 20 to 30% too narrow, by our tests."], "values": {"has_imaginary_modes": false, "highest_frequency_cm-1": 1422, "optical_frequencies_at_gamma_cm-1": [55, 62, 62, 71, 71, 83, 83, 87, 96, 96, 100, 106, 112, 112, 114, 114, 114, 119, 119, 128, 128, 129, 134, 141, 141, 144, 146, 154, 160, 175, 176, 187, 187, 189, 189, 214, 231, 234, 234, 237, 244, 255, 255, 256, 256, 292, 292, 294, 294, 301, 301, 305, 305, 378, 380, 383, 383, 404, 404, 406, 406, 457, 457, 458, 458, 464, 464, 469, 469, 532, 538, 540, 540, 543, 543, 552, 557, 563, 571, 580, 580, 585, 585, 609, 611, 614, 614, 614, 623, 624, 624, 636, 637, 657, 662, 743, 750, 865, 870, 872, 872, 873, 873, 876, 877, 897, 897, 899, 899, 938, 943, 983, 983, 987, 987, 1007, 1017, 1017, 1028, 1049, 1051, 1065, 1065, 1099, 1108, 1205, 1205, 1207, 1207, 1216, 1220, 1235, 1252, 1346, 1348, 1366, 1366, 1367, 1367, 1383, 1410], "highest_longitudinal_frequency_at_gamma_cm-1": 1422, "frequencies_at_zone_boundary_cm-1": {"X": [41, 41, 44, 44, 60, 60, 77, 77, 87, 87, 93, 93, 93, 93, 106, 106, 110, 110, 110, 110, 117, 117, 130, 130, 132, 132, 146, 146, 147, 147, 157, 157, 178, 178, 187, 187, 189, 189, 224, 224, 234, 234, 239, 239, 256, 256, 256, 256, 293, 293, 293, 293, 300, 300, 305, 305, 379, 379, 383, 383, 405, 405, 405, 405, 457, 457, 458, 458, 467, 467, 467, 467, 535, 535, 542, 542, 544, 544, 554, 554, 566, 566, 582, 582, 583, 583, 611, 611, 618, 618, 619, 619, 626, 626, 636, 636, 659, 659, 746, 746, 868, 868, 872, 872, 872, 872, 877, 877, 898, 898, 898, 898, 940, 940, 984, 984, 986, 986, 1017, 1017, 1040, 1040, 1050, 1050, 1079, 1079, 1103, 1103, 1206, 1206, 1210, 1210, 1218, 1218, 1246, 1246, 1357, 1357, 1358, 1358, 1375, 1375, 1406, 1406], "M": [45, 45, 56, 56, 59, 59, 72, 72, 89, 89, 95, 95, 99, 99, 103, 103, 103, 103, 109, 109, 122, 122, 128, 128, 130, 130, 143, 143, 150, 150, 159, 159, 179, 179, 186, 186, 190, 190, 224, 224, 234, 234, 238, 238, 253, 253, 260, 260, 291, 291, 294, 294, 300, 300, 305, 305, 378, 378, 383, 383, 404, 404, 406, 406, 457, 457, 458, 458, 466, 466, 468, 468, 539, 539, 541, 541, 542, 542, 554, 554, 567, 567, 580, 580, 585, 585, 611, 611, 613, 613, 618, 618, 627, 627, 636, 636, 659, 659, 745, 745, 869, 869, 872, 872, 873, 873, 877, 877, 897, 897, 899, 899, 939, 939, 982, 982, 988, 988, 1017, 1017, 1021, 1021, 1051, 1051, 1084, 1084, 1103, 1103, 1207, 1207, 1208, 1208, 1219, 1219, 1246, 1246, 1363, 1363, 1365, 1365, 1368, 1368, 1403, 1403], "Z": [59, 59, 59, 59, 80, 80, 80, 80, 87, 87, 87, 87, 109, 109, 111, 111, 112, 112, 112, 112, 123, 123, 134, 134, 136, 136, 136, 136, 140, 140, 153, 153, 167, 167, 175, 175, 189, 189, 189, 189, 235, 235, 240, 240, 257, 257, 257, 257, 294, 294, 294, 294, 304, 304, 312, 312, 380, 380, 380, 380, 405, 405, 405, 405, 460, 460, 462, 462, 479, 479, 479, 479, 521, 521, 521, 521, 546, 546, 560, 560, 588, 588, 588, 588, 595, 595, 595, 595, 615, 615, 615, 615, 629, 629, 632, 632, 704, 704, 717, 717, 873, 873, 873, 873, 893, 893, 897, 897, 897, 897, 900, 900, 956, 956, 985, 985, 985, 985, 1036, 1036, 1038, 1038, 1038, 1038, 1076, 1076, 1084, 1084, 1206, 1206, 1206, 1206, 1226, 1226, 1237, 1237, 1348, 1348, 1366, 1366, 1366, 1366, 1401, 1401], "A": [64, 64, 64, 64, 75, 75, 75, 75, 81, 81, 81, 81, 103, 103, 103, 103, 122, 122, 122, 122, 134, 134, 134, 134, 139, 139, 139, 139, 141, 141, 141, 141, 171, 171, 171, 171, 190, 190, 190, 190, 236, 236, 236, 236, 259, 259, 259, 259, 293, 293, 293, 293, 307, 307, 307, 307, 379, 379, 379, 379, 405, 405, 405, 405, 461, 461, 461, 461, 479, 479, 479, 479, 522, 522, 522, 522, 551, 551, 551, 551, 588, 588, 588, 588, 596, 596, 596, 596, 615, 615, 615, 615, 630, 630, 630, 630, 708, 708, 708, 708, 874, 874, 874, 874, 896, 896, 896, 896, 897, 897, 897, 897, 976, 976, 976, 976, 985, 985, 985, 985, 1046, 1046, 1046, 1046, 1077, 1077, 1077, 1077, 1207, 1207, 1207, 1207, 1233, 1233, 1233, 1233, 1366, 1366, 1366, 1366, 1380, 1380, 1380, 1380], "R": [64, 64, 64, 64, 75, 75, 75, 75, 91, 91, 91, 91, 96, 96, 96, 96, 124, 124, 124, 124, 130, 130, 130, 130, 134, 134, 134, 134, 146, 146, 146, 146, 171, 171, 171, 171, 190, 190, 190, 190, 237, 237, 237, 237, 258, 258, 258, 258, 293, 293, 293, 293, 308, 308, 308, 308, 379, 379, 379, 379, 405, 405, 405, 405, 461, 461, 461, 461, 479, 479, 479, 479, 521, 521, 521, 521, 553, 553, 553, 553, 585, 585, 585, 585, 597, 597, 597, 597, 615, 615, 615, 615, 631, 631, 631, 631, 709, 709, 709, 709, 874, 874, 874, 874, 895, 895, 895, 895, 898, 898, 898, 898, 969, 969, 969, 969, 996, 996, 996, 996, 1045, 1045, 1045, 1045, 1079, 1079, 1079, 1079, 1208, 1208, 1208, 1208, 1232, 1232, 1232, 1232, 1358, 1358, 1358, 1358, 1386, 1386, 1386, 1386]}, "dispersion_cm-1": {"(ζ, 0, 0)": {"ζ = 0": [0, 0, 0, 55, 62, 62, 71, 71, 83, 84, 87, 96, 100, 102, 106, 112, 113, 114, 114, 114, "…", 1366, 1366, 1367, 1383, 1403, 1410], "ζ = 1/4*": [23, 24, 36, 52, 58, 63, 73, 75, 82, 86, 90, 96, 97, 102, 107, "…", 1365, 1369, 1381, 1404, 1409], "ζ = 1/2": [41, 41, 44, 44, 60, 60, 77, 77, 87, 87, 93, 93, 93, 93, 106, 106, 110, 110, 110, 110, 117, 117, 130, 130, 132, 132, 146, 146, 147, 147, 157, 157, "…", 1246, 1246, 1357, 1357, 1358, 1358, 1375, 1375, 1406, 1406]}, "(ζ, ζ, 0)": {"ζ = 0": [0, 0, 0, 55, 62, 62, 71, 71, 83, 84, 87, 96, 100, 102, 106, 112, 113, 114, 114, 114, "…", 1366, 1366, 1367, 1383, 1403, 1410], "ζ = 1/4*": [31, 38, 45, 49, 57, 62, 75, 81, 83, 85, 87, 93, 96, 103, 103, 106, "…", 1366, 1367, 1379, 1403, 1408], "ζ = 1/2": [45, 45, 55, 55, 59, 59, 72, 72, 89, 89, 95, 95, 99, 99, 103, 103, 103, 103, 109, 109, 122, 122, 128, 128, 130, 130, 143, 143, 150, 150, 159, 159, "…", 1246, 1246, 1363, 1363, 1365, 1365, 1368, 1368, 1403, 1403]}, "(0, 0, ζ)": {"ζ = 0": [0, 0, 0, 55, 62, 62, 71, 71, 83, 83, 87, 96, 96, 100, 106, 112, 112, 114, 114, 119, 119, 120, 128, 128, 129, "…", 1348, 1366, 1366, 1367, 1367, 1383, 1422], "ζ = 1/4*": [28, 28, 65, 68, 68, 75, 75, 83, 83, 86, 92, 92, 95, 95, 95, 105, 112, 114, 114, 117, 117, 124, 126, "…", 1348, 1366, 1366, 1367, 1367, 1389, 1415], "ζ = 1/2": [59, 59, 59, 59, 80, 80, 80, 80, 87, 87, 87, 87, 109, 109, 111, 111, 112, 112, 112, 112, 123, 123, 134, 134, 136, 136, 136, 136, 140, 140, 153, 153, 167, 167, 175, 175, 189, 189, 189, 189, 235, 235, "…", 1226, 1226, 1237, 1237, 1348, 1348, 1366, 1366, 1366, 1366, 1401, 1401]}}, "density_of_states": {"bin_width_cm-1": 100, "percent_of_modes": [10, 17, 9, 6, 8, 10, 8, 2, 8, 5, 6, 0, 6, 5, 1]}, "mean_frequency_cm-1": 560, "mean_frequency_by_element_cm-1": {"K": 115, "B": 831, "S": 688, "O": 550}, "debye_temperature_of_the_mean_frequency_K": 1075, "widest_gap_cm-1": 115, "branch_groups": [{"branches": 32, "range_cm-1": [0, 160], "kinetic_energy_percent": {"O": 47, "K": 37, "S": 14}}, {"branches": 12, "range_cm-1": [166, 244], "kinetic_energy_percent": {"O": 86, "S": 12}}, {"branches": 4, "range_cm-1": [253, 261], "kinetic_energy_percent": {"O": 93}}, {"branches": 8, "range_cm-1": [291, 312], "kinetic_energy_percent": {"O": 79, "S": 20}}, {"branches": 4, "range_cm-1": [378, 384], "kinetic_energy_percent": {"O": 88, "S": 12}}, {"branches": 4, "range_cm-1": [404, 406], "kinetic_energy_percent": {"O": 97}}, {"branches": 8, "range_cm-1": [457, 480], "kinetic_energy_percent": {"O": 92}}, {"branches": 24, "range_cm-1": [520, 637], "kinetic_energy_percent": {"O": 73, "S": 21}}, {"branches": 4, "range_cm-1": [657, 750], "kinetic_energy_percent": {"O": 67, "S": 25}}, {"branches": 28, "range_cm-1": [865, 1108], "kinetic_energy_percent": {"O": 57, "B": 30, "S": 13}}, {"branches": 8, "range_cm-1": [1205, 1252], "kinetic_energy_percent": {"O": 67, "S": 29}}, {"branches": 8, "range_cm-1": [1346, 1422], "kinetic_energy_percent": {"O": 54, "S": 46}}], "zero_point_energy_meV_per_atom": 104.2, "vibrational_free_energy_meV_per_atom": {"50 K": 104, "100 K": 102, "200 K": 94, "298 K": 80, "600 K": 9, "1000 K": -134}, "vibrational_entropy_J_per_K_mol_atoms": {"50 K": 1.5, "100 K": 4.8, "200 K": 10.9, "298 K": 16.1, "600 K": 28.6, "1000 K": 39.9}, "isochoric_heat_capacity_J_per_K_mol_atoms": {"50 K": 3.1, "100 K": 6.5, "200 K": 11.3, "298 K": 14.8, "600 K": 20.6, "1000 K": 23.1}, "isochoric_specific_heat_at_298_K_J_per_g_K": 0.736, "mean_on_site_force_constant_N_per_m": {"K": 34, "B": 486, "S": 1284, "O": 418}, "rms_displacement_along_one_axis_at_298_K_Å": {"K": 0.137, "B": 0.1, "S": 0.096, "O": 0.118}, "rms_displacement_along_one_axis_at_0_K_Å": {"K": 0.064, "B": 0.055, "S": 0.044, "O": 0.062}, "rms_displacement_by_axis_at_298_K_Å": {"K": {"c": 0.118, "perpendicular to c": 0.146}, "B": {"c": 0.084, "perpendicular to c": 0.107}, "S": {"c": 0.094, "perpendicular to c": 0.097}, "O": {"c": 0.116, "perpendicular to c": 0.119}}}, "structure": {"origin_choice": 2, "cell": {"a": 9.002, "c": 7.438}, "sites": [["K", "4c", 0.25, 0.25, 0.0654], ["B", "4b", 0.75, 0.25, 0], ["S", "8f", 0.0944, 0.9056, 0.25], ["O", "16g", 0.049, 0.1217, 0.8257], ["O", "16g", 0.118, 0.7188, 0.8905]], "relaxed_in": "r²SCAN", "starting_structure": "a calculated one from the Materials Project"}, "ground_state": {"method": "r²SCAN", "program": "dft", "energy_above_hull_meV_per_atom": 0, "magnetic_order": "none"}, "notes_on_the_results": {"notes": ["The zone's boundary is listed only where a wave doubles the cell. The softest mode there has 56% of its kinetic energy on O and 29% on S, and moves the atoms mostly along c."]}, "run_times": {"this_property": ["r²SCAN single point (48 atoms, 16 k-points): 26 s on 4 vCPUs (AMD EPYC).", "r²SCAN single point, 87 runs: from 9 s (48 atoms, 16 k-points) to 30 s (96 atoms, 8 k-points) on 16 vCPUs, summing to 30 min.", "r²SCAN DFPT permittivity and Born charges with their ground state (48 atoms, 3×3×3 k-mesh, further k-points of its own for the field's response): 26 s on 16 vCPUs (AMD EPYC).", "phonopy, phonon spectrum and thermal properties from given force constants (48 atoms): 8 s on 4 vCPUs (AMD EPYC).", "phonopy, phonon density of states from given force constants (48 atoms): 3 s on 4 vCPUs (AMD EPYC).", "phonopy, phonon dispersion from given force constants (48 atoms): 3 s on 4 vCPUs (AMD EPYC).", "Together these used 8.1 vCPU-hours."]}}